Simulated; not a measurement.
{"formula": "Mg2InBi", "space_group": "P4/mmm", "property": "optical response and colour of a metal", "method": {"name": "r²SCAN+rVV10", "program": "dft", "known_error": "In our tests on 21 metals, its reflectance near 633 nm missed the measured one by 4 percentage points in the median, but by 19 to 28 in copper, TiN and AuAl₂, and in an earlier test by 38 in VN."}, "notes": ["The spectrum is that of independent particles, without local fields or spin–orbit coupling. The free electrons' damping isn't calculated, but taken as 0.1 eV. The transitions between bands are smeared by 0.1 eV, and their lifetimes, which would smooth peaks and dips, are left out.", "A reflectance is a flat surface's at normal incidence, and the colour is that of its mirror reflection in daylight. They and ε are means over polarisations. The film is free-standing and has that mean ε, and the sunlight is AM1.5G. The sphere is far smaller than the wavelength, and a value for a range is a mean over photon energy. The dip is the lowest clear local minimum from 390 to 750 nm, and its place is only rough.", "The lowest plasmon is taken as the first energy at which ε₁ rises through zero with an ε₂ under 2, or under 5 if that zero is sharp. The strongest peak of energy loss can lie far higher. Over 8 eV ε₁ often grazes zero, so the plasmon can be many eV wide, and another zero could have counted. Its energy hasn't been tested against measurement."], "structure": {"cell": {"a": 4.832, "c": 4.215}, "sites": [["Mg", "2e", 0, 0.5, 0.5], ["In", "1a", 0, 0, 0], ["Bi", "1c", 0.5, 0.5, 0]], "relaxed_in": "r²SCAN+rVV10", "starting_structure": "a calculated one from the Alexandria database"}, "values": {"unscreened_plasma_energy_of_free_electrons_eV": 7.66, "least_unscreened_plasma_energy_over_polarisations_eV": 7.41, "polarisation_of_plasmon_and_onset": "none, as they are those of the mean ε", "lowest_plasmon_eV": 12.01, "interband_onset_eV": null, "reflectance_percent": {"450 nm": 72, "550 nm": 67, "633 nm": 62, "650 nm": 62}, "permittivity_at_633_nm": {"ε1": -11, "ε2": 22}, "dip_in_reflectance": {"wavelength_nm": 650, "reflectance_percent": 62}, "interband_ε2": {"0.5 eV": 80, "0.75 eV": 91, "1 eV": 36, "1.25 eV": 18, "1.5 eV": 13, "2 eV": 22, "3 eV": 14, "5 eV": 2.8}, "plasmonic_quality_−ε1/ε2_at_633_nm": 0.5, "colour_CIELAB": {"L*": 85, "a*": -2, "b*": -4, "C*": 5}, "sunlight_absorbed_by_an_opaque_piece_percent": 23, "daylight_through_a_10_nm_film_percent": 21, "width_of_hyperbolic_range_eV": 0.0, "absorption_of_a_small_sphere_in_water_um2_per_um3": {"400 to 700 nm": 12, "700 to 1350 nm": 3.1}, "mean_interband_ε2_from_800_to_2500_nm": 47}, "ground_state": {"method": "r²SCAN+rVV10", "program": "dft", "energy_above_hull_meV_per_atom": 119, "magnetic_order": "none"}, "notes_on_the_results": {"notes": ["The free electrons' plasma energy is 7.66 eV (7.8 across c and 7.4 along c). With the transitions between bands, the lowest plasmon lies at 12.01 eV, where the mean ε₁ rises through zero and ε₂, with the free electrons' part, is 0.25.", "Up to 8 eV, the mean ε₂ of the transitions between bands has a local peak of 22 at 2.0 eV. It is already over 1 at 0.3 eV, the lowest energy that is looked at, so no onset is given. A clear window, in which it stays under 1 just above the plasmon, is looked for only where the plasmon lies under 5 eV.", "At 633 nm, by axis, ε is −16 + 29i across c and −1.8 + 9.1i along c. Depending on the polarisation, it reflects 71% across c and 45% along c, a contrast of 25 points by the unrounded values.", "Between 0.5 and 5 eV, a small sphere of it in water absorbs with its most prominent peak at 1.84 eV, where its cross-section for each volume is 13 μm² per μm³ and ε is −4.8 + 9.1i for the polarisation that absorbs most. By 5 eV that cross-section has risen further, to 79. The sphere's plasmon needs ε₁ near −3.5 and a small ε₂.", "From 2.04 eV to 2.81 eV, ε₁ is negative for one polarisation and positive for another. But to count as hyperbolic it has to be larger in size than ε₂ in both, and no such range is 0.05 eV wide. Within that stretch it comes nearest at 2.32 eV, where ε is −24 + 16i across c and 7.2 + 14i along c."]}, "run_times": {"this_property": ["r²SCAN+rVV10 single point with independent-particle optics (4 atoms, 588 k-points, 294-point k-mesh for the optics, 54 bands, k·p interpolation between the k-points): 38 s on 4 vCPUs (Intel Xeon)."]}}